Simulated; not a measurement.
{"formula": "TaNb4Mn5", "space_group": "P4/mmm", "property": "Bader charges", "method": {"name": "r²SCAN, with Bader's analysis of the density", "program": "our DFT code", "known_error": "In our tests on over 100 crystals, our DFT code's and VASP's mean charges of an element differed by 0.01 e in the median, and by about 0.3 e at most, in perchlorates, where our DFT code's match a calculation with all the electrons."}, "notes": ["A Bader charge is not an oxidation state: in a salt it's usually smaller, and in an alloy it also counts how the atoms share the space.", "Our own script averages the atoms' charges, and gives any maximum of the density on a bond between two like atoms of a non-metal or metalloid to those atoms.", "Electrons between the atoms, as in an electride, count as an atom's unless the density has a maximum there.", "The values leave out spin–orbit coupling."], "structure": {"cell": {"a": 3.05, "c": 15.257}, "sites": [["Ta", "1a", 0, 0, 0], ["Nb", "2g", 0, 0, 0.1998], ["Nb", "2g", 0, 0, 0.3999], ["Mn", "1d", 0.5, 0.5, 0.5], ["Mn", "2h", 0.5, 0.5, 0.0997], ["Mn", "2h", 0.5, 0.5, 0.2999]], "relaxed_in": "r²SCAN", "starting_structure": "a calculated one from the Alexandria database"}, "values": {"mean_charges_e": {"Ta": 0.72, "Nb": 0.74, "Mn": -0.74}, "mean_basin_volumes_Å3": {"Ta": 14.7, "Nb": 14.2, "Mn": 14.1}}, "ground_state": {"method": "r²SCAN", "program": "our DFT code", "energy_above_hull_meV_per_atom": 50, "magnetic_order": "none"}, "run_times": {"this_property": ["Our DFT code, r²SCAN single point with Bader charges (10 atoms, 676 k-points): 40 s on 4 vCPUs (AMD EPYC)."]}}